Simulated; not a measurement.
{"formula": "RhSb2", "space_group": "P2_1/c", "property": "point defect", "of": {"defect": "Sn on Sb's site", "site": ["Sb", "4e", 0.1552, 0.1378, 0.8252]}, "method": {"name": "HSE06 supercell at one k-point, with the atoms held where r²SCAN left them after a search in PBEsol, and corrected for its size", "program": "VASP 6.6.1, with our DFT code for the band gap and the permittivities, and pydefect 0.10.1 for the correction", "known_error": "Only two deep acceptors' levels were checked, which were 0.06 and 0.13 eV deeper than measured; those tests had no host whose gap r²SCAN closes."}, "notes": ["Only the nearest neighbours are listed, so longer bonds may be left out."], "caution": "Some of these results are doubtful; see the notes after them.", "structure": {"cell": {"a": 6.661, "b": 6.606, "c": 6.738, "beta": 116.21}, "sites": [["Rh", "4e", 0.2288, -0.0001, 0.2133], ["Sb", "4e", 0.1552, 0.1378, 0.8252], ["Sb", "4e", 0.349, 0.6357, 0.1274]], "relaxed_in": "r²SCAN", "starting_structure": "a measured one from the Crystallography Open Database"}, "values": {"host_band_gap_eV": 0.12, "stable_charges": [0, -1], "transition_levels": [{"charges": "0/-1", "above_valence_band_eV": null, "below_conduction_band_eV": null}]}, "ground_state": {"method": "r²SCAN", "program": "our DFT code", "energy_above_hull_meV_per_atom": 0, "magnetic_order": "none"}, "notes_on_the_results": {"notes": ["Charges from +1 to −1 were calculated, in a supercell of 48 atoms whose images lie 9.7 Å apart. There, at one mean-value k-point, away from Γ, VASP relaxed nine defect structures with PBEsol, and then, with r²SCAN, the best at each charge that the defect held. A relaxation stops, often at its first step in the second functional, once it is predicted to gain under 4 meV more in the first or 8 meV in the second, and that gain is counted. One that runs out of steps may have up to 50 meV left. The size correction (after Kumagai and Oba) uses a static permittivity of 32 to 35 by axis, from our DFT code's perturbation theory with r²SCAN. That functional gives this crystal a direct gap of only 0.18 eV, so the permittivity is a rough one, from a coarse k-mesh that avoids the points of high symmetry. Of two sites it is on the one that is lowest at a charge of −1, by 0.03 eV in PBEsol. Its other charges were started only there, and on another site its levels may differ.", "VASP then ran HSE06 on two of the defect's structures and on the perfect cell, with the atoms held. Those are the states that were stable in r²SCAN or might become so, and the hybrid hasn't tested any other charge. The valence-band top is the perfect cell's highest level, moved by r²SCAN's step from its k-point to the true top, and the gap of 0.1 eV is HSE06's by our DFT code. Spin–orbit coupling is left out, and may narrow that gap by up to a few tenths of an eV.", "A carrier that is widely spread in r²SCAN isn't shown to be localised in the hybrid. In so small a cell its exchange with itself and the size correction then make its level too deep, so that isn't settled. In our tests such acceptors came out 0.15 to 0.35 eV deeper than measured.", "As the Fermi level rises through the gap, the defect's charge goes from 0 to −1. (0/−1) isn't settled, and came out 0.09 eV above the valence-band top and 0.02 eV below the conduction-band bottom. No positive state was found to be stable in the gap.", "Counting from the valence-band top, the study from r²SCAN's energies, in the same gap, has (0/−1) shallow, under 0.01 eV from the valence-band top by a hydrogen-like model.", "At a charge of −1, it has 3 Rh at 2.63 to 2.68 Å and 1 Sb at 2.87 Å, where Sb had 3 Rh at 2.61 Å and 1 Sb at 2.87 Å. At a charge of 0, with one unpaired electron, it has 3 Rh at 2.63 to 2.68 Å and 1 Sb at 2.90 Å, where Sb had 3 Rh at 2.61 Å and 1 Sb at 2.87 Å.", "The remaining notes are on the crystal's structure and ground state.", "In r²SCAN, a gap as narrow as this crystal's is often half the real one, or less."]}, "run_times": {"this_property": ["Our DFT code, r²SCAN single point, 2 runs (12 atoms): 11 s (32 k-points) and 26 s (144 k-points) on 4 vCPUs (AMD EPYC).", "Our DFT code, r²SCAN single point with band energies, 2 runs (12 atoms, 96 k-points): 9 s (bands at 56 k-points) and 18 s (bands at 155 k-points) on 16 vCPUs (AMD EPYC).", "Our DFT code, r²SCAN single point with band energies, 3 runs (12 atoms): from 13 s (72 k-points, bands at 4 k-points) to 20 s (96 k-points, bands at 20 k-points) on 4 vCPUs (AMD EPYC), summing to 51 s.", "Our DFT code, HSE06 single point with band energies, 3 runs (12 atoms, 64 k-points): from 4.1 min (bands at 5 k-points) to 5.5 min (bands at 7 k-points) on 16 vCPUs (AMD EPYC), summing to 14 min.", "Our DFT code, r²SCAN DFPT permittivity and Born charges with their ground state (12 atoms, 36 k-points): 4.1 min on 16 vCPUs (AMD EPYC).", "Our DFT code, r²SCAN DFPT Γ-point phonons with their ground state (12 atoms, 36 k-points): 15 min on 16 vCPUs (AMD EPYC).", "pydefect, finite-size charge corrections, 10 runs: 2 to 3 s each on 4 vCPUs, summing to 23 s.", "Its runs, timed or not, include those on the perfect crystal, and the semilocal search for the defect's structures."]}}